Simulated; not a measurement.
{"step": "SiH3Cl* → SiH3* + Cl*", "face": "Mo₃Si(110)", "about": "Part of a network of reactions for the thermal atomic layer deposition of Mo3Si on itself. The slab was cut from the crystal at rev-vdW-DF2's lattice (a = 4.891 Å), and is 6.7 Å thick, with its lowest 44% of atoms held and Si outermost. In rev-vdW-DF2 it had the lowest surface energy of 15 endings of 5 low-index faces that aren't polar, each in its smallest cell, at chemical potentials midway between those of the film's equilibria with its two neighbouring solids. In rev-vdW-DF2's tests of this slab with Cl, CO and an adatom, a finer k-mesh than the energies' moved an energy of adsorption by up to 0.008 eV (0.5%), a wider cell (where the site was the same) by 0.005 eV (0.3%), and more held layers by 0.05 eV (3.1%), where the percentages are of those energies' mean size.", "method": "Plane-wave PAW DFT in our DFT code. rev-vdW-DF2 made the structures and vibrations, from starts that learned potentials proposed, and r²SCAN+rVV10, optB88-vdW and RPBE are single points on those structures. optB88-vdW is close kin to rev-vdW-DF2, so their agreement shows little, and RPBE has no dispersion, so it binds large fragments too weakly. A star marks what is adsorbed. Each fragment is alone in its cell on a clean face, where a film that grows is crowded and rough. Energies are electronic, with no zero-point energy unless they say so. The slab is Mo48Si24, with its lowest 32 atoms held, in a cell of 1.35 nm² by 22.5 Å, with a dipole correction. Its k-mesh is 2×2 shifted for structures and 3×3 shifted for energies, which are extrapolated from a Gaussian smearing of 0.2 eV. Each energy had a search for lower electronic states. rev-vdW-DF2's also tested for a magnet, and the other methods have spin only where it found one. Wavenumbers are with the slab held still, so by the reduced mass the stretch of a bond to one of its atoms is too low, by up to about half where that atom is much the lighter. Reactants and products are each at their lowest found, and apart, from runs that aren't among those timed here. For a metal complex that any cycle doses, a whole silane, H2, O2, O3 and N2O, that is only among the forms in which it lands from the gas. Free molecules and solids were relaxed in rev-vdW-DF2 too, in cells and meshes of their own, and each method has one cutoff for them and the slab. Atoms count as bonded within 1.22 times the sum of their covalent radii plus 0.1 Å, and hollows of different stacking aren't told apart.", "search": "The learned potential PET-MAD began 18 scans and 40 guesses with the bonds half made, and refined the lowest, which it also tried at 24 other places. Another learned potential climbed from 32 copies of the lowest tops. DFT tried 2 of the lowest paths, and a lower one may exist. Moves between sites and conformers are taken to be faster than the step. One calculator jumped between all these structures, which is the likely cause of any warning on its trajectory's energy.", "known_errors": ["Against 15 barriers of small molecules on Ru, Rh, Ir and NiAl, derived from measurements (three are those of functionals that match molecular beams, one of them RPBE), the mean absolute error was 0.41 eV (46% of the mean size) in rev-vdW-DF2, 0.50 (55%) in r²SCAN+rVV10, 0.35 (39%) in optB88-vdW and 0.16 (18%) in RPBE. On average rev-vdW-DF2 put the 7 from the gas 0.56 eV (77%) too low, the 5 splittings on the surface 0.29 eV (31%) too low and the 3 recombinations 0.28 eV (22%) too high. In rev-vdW-DF2, 29 differences between them of over 0.2 eV (0.87 on average) were 58% off, and 86% had the right sign. So rev-vdW-DF2 missed our pass mark (0.2 eV and 25%, with differences under 50% off and 85% right in sign). RPBE met it. Trends between faces are barely tested. No measured case had a halogen, a precursor or a large ligand, or was on Mo or a silicide.", "A random 162 steps were searched again on PET-MAD alone, about three times as hard and from another seed. In rev-vdW-DF2 its top was over 0.1 eV lower (about 14% of a typical barrier) in 24, and that much higher in 11. Only 10 of the lower ones were converged saddles that lead to the products, and those were at most 0.5 eV lower.", "As a test of the program alone, VASP made r²SCAN+rVV10 single points on the same structures for 1099 steps of smaller fragments without spin. Its barriers differed from our DFT code's by a mean 0.004 eV (0.6% of their mean size), and by at most 0.03."], "outcome": "The top is a saddle that was converged on DFT's forces, with a negative curvature along its mode. DFT relaxations from its two sides gave the structures before and after it. Those could stop at 0.05 eV/Å, so either may be a shelf and no true minimum.", "top_above_the_reactants_eV": {"rev-vdW-DF2": 0.22, "r²SCAN+rVV10": 0.23, "optB88-vdW": 0.24, "RPBE": 0.29, "range": "0.07 eV, 29% of their mean size (0.02 eV without RPBE)"}, "top_above_the_free_molecule_eV": {"rev-vdW-DF2": -1.36, "r²SCAN+rVV10": -1.46, "optB88-vdW": -1.19, "RPBE": -0.61, "range": "0.85 eV, 74% of their mean size (0.27 eV without RPBE)", "signs": "agree"}, "reaction_energy_eV": {"rev-vdW-DF2": 0.08, "r²SCAN+rVV10": 0.09, "optB88-vdW": 0.13, "RPBE": 0.23, "range": "0.15 eV, 113% of their mean size (0.05 eV without RPBE)", "signs": "agree"}, "rates": {"about": "By transition-state theory, at kT/h over the highest in free energy of the top and the two sides, with no tunnelling, diffusion or count of equivalent paths. Where two fragments meet, a constant is per site, and is to be multiplied by both coverages. The adsorbate's atoms vibrate harmonically on a rigid slab, with imaginary modes and those under 50 cm⁻¹ raised to that, which understates the entropy of what is loosely bound.", "°C": [200, 300, 400], "forward": {"rev-vdW-DF2_zero_point_change_to_the_top_eV": -0.03, "rev-vdW-DF2_prefactor_over_the_top_at_300_°C_per_s": "2.5e+12", "log10_rate_constant_per_s": {"rev-vdW-DF2": [10.4, 10.8, 11.0], "r²SCAN+rVV10": [10.2, 10.6, 10.9], "optB88-vdW": [10.1, 10.6, 10.9], "RPBE": [9.6, 10.2, 10.5], "range": [0.8, 0.6, 0.5], "range_without_RPBE": [0.3, 0.2, 0.1]}}, "backward": {"rev-vdW-DF2_zero_point_change_to_the_top_eV": 0.01, "rev-vdW-DF2_prefactor_over_the_top_at_300_°C_per_s": "1.8e+12", "log10_rate_constant_per_s": {"rev-vdW-DF2": [10.7, 11.0, 11.2], "r²SCAN+rVV10": [10.6, 10.9, 11.1], "optB88-vdW": [10.9, 11.1, 11.3], "RPBE": [11.5, 11.7, 11.7], "range": [0.9, 0.8, 0.6], "range_without_RPBE": [0.3, 0.2, 0.2]}}, "from_the_gas": {"about": "Of an ideal gas that is trapped at every collision, and then either leaves or takes this step, on 15 sites a nm².", "collisions_per_site_and_s_at_10_Pa": [9900.0, 9000.0, 8300.0], "log10_chance_per_collision": {"rev-vdW-DF2": [0.0, 0.0, 0.0], "r²SCAN+rVV10": [0.0, 0.0, 0.0], "optB88-vdW": [0.0, 0.0, 0.0], "RPBE": [0.0, -0.1, -0.3], "range": [0.0, 0.1, 0.3], "range_without_RPBE": [0.0, 0.0, 0.0]}}}, "in_rev-vdW-DF2": {"apart": {"SiH3Cl*": "Si to 2 Mo and 2 Si; H to 1 Mo (×2)", "Cl*": "Cl to 1 Mo and 1 Si", "SiH3*": "Si to 2 Mo and 2 Si; H to 1 Mo (×2)"}, "along_the_path": {"before": {"eV_against_the_top_on_the_structures_mesh": -0.2, "parting_Si1–Cl5_Å": 2.13, "bonded": "Si to 2 Mo and 2 Si; H to 1 Mo (×2)"}, "top": {"eV_against_the_top_on_the_structures_mesh": 0.0, "parting_Si1–Cl5_Å": 2.63, "bonded": "Si to 2 Mo and 2 Si; H to 1 Mo (×2); Cl to 1 Si"}, "after": {"eV_against_the_top_on_the_structures_mesh": -0.05, "parting_Si1–Cl5_Å": 3.2, "bonded": "Si to 2 Mo and 2 Si; H to 1 Mo (×2); Cl to 1 Si"}}, "at_the_top": {"bonds_to_the_slab_Å": {"Si1–Si(s)": [2.47, 2.76], "Si1–Mo(s)": [2.51, 2.53], "H2–Mo(s)": [1.83], "H3–Mo(s)": [1.81], "Cl5–Si(s)": [2.29]}, "own_bonds_Å": {"Si1–H2": 1.7, "Si1–H3": 1.72, "Si1–H4": 1.48, "Si1–Cl5": 2.63}, "bader_charge_e": -0.76, "bader_charges_e": {"Si1": 1.52, "H2": -0.5, "H3": -0.49, "H4": -0.6, "Cl5": -0.69}, "work_function_eV": {"clean": 4.7, "with_it": 4.73}, "d_band_centre_of_the_bonded_atoms_when_clean_eV": -0.28, "largest_move_of_a_slab_atom_Å": 0.14, "wavenumbers_cm-1": "83i 80 132 204 237 334 556 582 609 662 1053 1115 1513 1567 2195", "structure_Å": "Si1 0.00 0.00 1.49; H2 0.74 -1.53 1.37; H3 -0.33 1.68 1.33; H4 -0.44 -0.09 2.90; Cl5 2.37 0.78 2.33; Mo(s) 0.62 -1.45 -0.46; Mo(s) -0.20 1.57 -0.48; Si(s) -1.86 -0.64 0.00; Si(s) 2.24 0.73 0.04"}}, "run_times": ["a search for a fragment's poses with the learned potential PET-MAD (77 atoms): 253 s on 16 vCPUs (AMD EPYC).", "a search for a step's saddles with the learned potential PET-MAD (77 atoms): 571 s on 16 vCPUs (AMD EPYC).", "rev-vdW-DF2 search for a saddle and its ends in our DFT code, with the learned potential PET-MAD choosing the steps (77 atoms): 323 s on 16 vCPUs (AMD EPYC).", "rev-vdW-DF2 relaxation of a slab in our DFT code (72 atoms): 31 s on 16 vCPUs (AMD EPYC).", "rev-vdW-DF2 single point on a slab in our DFT code, with a search for lower electronic states, 3 runs (72 to 77 atoms): 19 to 329 s each on 16 vCPUs (AMD EPYC).", "r²SCAN+rVV10 single point on a slab in our DFT code, with a search for lower electronic states, 2 runs (72 to 77 atoms): 95 to 171 s each on 16 vCPUs (AMD EPYC).", "optB88-vdW single point on a slab in our DFT code, with a search for lower electronic states, 2 runs (72 to 77 atoms): 30 to 55 s each on 16 vCPUs (AMD EPYC).", "RPBE single point on a slab in our DFT code, with a search for lower electronic states, 2 runs (72 to 77 atoms): 39 to 48 s each on 16 vCPUs (AMD EPYC).", "searches for saddles and their ends with a learned potential, and not DFT (77 atoms): 17 s on one shared H100.", "rev-vdW-DF2 force constants of an adsorbate by finite differences in our DFT code (77 atoms): 488 s on 16 vCPUs (AMD EPYC)."]}